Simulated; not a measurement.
{"series": "Knocking atoms off fluorinated bixbyite In₂O₃(111), with 10.1 F per nm², along the normal", "what_changes": "the kicked atoms", "about": "These values are gathered from the members' own records, and the series may have further members that aren't given here. A pair of members is compared in the methods that have both. The methods disagree on it if two put it in opposite orders, each by more than any stated margin, and it's otherwise too close to tell if one is within that margin. Signs are counted likewise. A percentage is null where the mean size is within the margin. Agreement between methods doesn't show that they're right.", "quantities": [{"quantity": "the least kick that takes it off, in eV", "methods_and_checks": ["Molecular dynamics in r²SCAN in VASP, on few k-points, with each threshold found to within 3%. Where surfaces are compared, each has one site, chosen for its few bonds to the host, and beside a foreign atom if any is. It needn't be the easiest site. A group's atoms all get the same velocity, and the threshold for a recoil of just one of them could be quite different. A sample was searched again in other functionals. Three thresholds in r²SCAN were checked against electron-beam damage. A threshold's largest part is the energy to free an atom, which was checked by 24 elements' cohesive energies, without zero-point or spin–orbit terms. In r²SCAN those are a mean of 0.36 eV (6%) off, and the differences between elements 0.51 eV (25%), of which 94% have the right sign. The three thresholds meet the marks that were set beforehand, and those differences miss theirs, of 20%. Neither check has a surface of this sort, so it's unchecked."], "members": [{"member": "F from atom 117, with 1 bond to In", "r²SCAN": 4.22}, {"member": "F from atom 121, with 2 bonds to In", "r²SCAN": 5.26}, {"member": "In from atom 104, with 6 bonds to F and O", "note": "InF₄ leaves. Its own record lists doubts.", "r²SCAN": 11.5}, {"member": "InF from atom 104, with 6 bonds to F, In and O", "note": "InF₄ leaves. Its own record lists doubts.", "r²SCAN": 11.7}, {"member": "O from atom 114, with 3 bonds to In", "r²SCAN": 7.01}, {"member": "O from atom 89, with 4 bonds to In", "r²SCAN": 8.3}]}, {"quantity": "the frozen removal energy, in eV", "methods_and_checks": ["In VASP, on few k-points. The energy to take the kicked atoms far away with every atom frozen, theirs and the slab's, as single points on the r²SCAN structure. The slab and the free atoms are each neutral, and each the lowest that a few starting spins led to. The other methods start from r²SCAN's electronic states, and only rVV10 has long-range dispersion. Nothing relaxes, so it's more than a desorption energy. It can't be measured."], "members": [{"member": "F from atom 117, with 1 bond to In", "r²SCAN": 4.31, "r²SCAN+rVV10": 4.35, "PBEsol": 4.19, "RPBE": 3.82, "HSE06": 4.25}, {"member": "F from atom 121, with 2 bonds to In", "r²SCAN": 5.31, "r²SCAN+rVV10": 5.37, "PBEsol": 5.13, "RPBE": 4.6, "HSE06": 5.15}, {"member": "In from atom 104, with 6 bonds to F and O", "note": "Its own record lists doubts.", "r²SCAN": 13.84, "r²SCAN+rVV10": 14.14, "PBEsol": 13.31, "RPBE": 11.43, "HSE06": 14.28}, {"member": "InF from atom 104, with 6 bonds to F, In and O", "note": "Its own record lists doubts.", "r²SCAN": 9.66, "r²SCAN+rVV10": 10.02, "PBEsol": 9.01, "RPBE": 7.24, "HSE06": 9.65}, {"member": "O from atom 114, with 3 bonds to In", "r²SCAN": 6.49, "r²SCAN+rVV10": 6.57, "PBEsol": 6.63, "RPBE": 5.79, "HSE06": 6.27}, {"member": "O from atom 89, with 4 bonds to In", "r²SCAN": 6.87, "r²SCAN+rVV10": 6.97, "PBEsol": 6.89, "RPBE": 5.93, "HSE06": 6.58}], "agreement": {"margin": 0.1, "all methods": {"on_each_member's_sign": {"agree": 6, "disagree": 0}, "on_each_pair's_order": {"agree": 15, "disagree": 0}}, "r²SCAN+rVV10 against r²SCAN": {"on_each_member's_sign": {"agree": 6, "disagree": 0}, "on_each_pair's_order": {"agree": 15, "disagree": 0}, "mean_difference": 0.157, "mean_absolute_difference_as_percent_of_the_mean_size": 2.0, "mean_absolute_difference_in_changes_between_members_as_percent_of_their_mean_size": 3.8}, "PBEsol against r²SCAN": {"on_each_member's_sign": {"agree": 6, "disagree": 0}, "on_each_pair's_order": {"agree": 15, "disagree": 0}, "mean_difference": -0.22, "mean_absolute_difference_as_percent_of_the_mean_size": 3.5, "mean_absolute_difference_in_changes_between_members_as_percent_of_their_mean_size": 9.3}, "RPBE against r²SCAN": {"on_each_member's_sign": {"agree": 6, "disagree": 0}, "on_each_pair's_order": {"agree": 15, "disagree": 0}, "mean_difference": -1.28, "mean_absolute_difference_as_percent_of_the_mean_size": 16.5, "mean_absolute_difference_in_changes_between_members_as_percent_of_their_mean_size": 24.6}, "HSE06 against r²SCAN": {"on_each_member's_sign": {"agree": 6, "disagree": 0}, "on_each_pair's_order": {"agree": 15, "disagree": 0}, "mean_difference": -0.05, "mean_absolute_difference_as_percent_of_the_mean_size": 2.5, "mean_absolute_difference_in_changes_between_members_as_percent_of_their_mean_size": 7.2}}}]}